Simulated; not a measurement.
{"series": "Li through openings in monolayer 1T-SnS₂", "what_changes": "the opening", "about": "These values are gathered from the members' own records, and the series may have further members that aren't given here. A pair of members is compared in the methods that have both. The methods disagree on it if two put it in opposite orders, each by more than any stated margin, and it's otherwise too close to tell if one is within that margin. Signs are counted likewise. A percentage is null where the mean size is within the margin. Agreement between methods doesn't show that they're right.", "quantities": [{"quantity": "the barrier for one neutral atom to pass through, from where it lands on the upper face (0 where it falls into the opening; a low one can hide a deep trap, as it leaves out the energy to get away), in eV", "methods_and_checks": ["Plane-wave PAW DFT in our DFT code, on a neutral, free-standing sheet. r²SCAN+rVV10 (in TaS₂ and NbS₂, rev-vdW-DF2) relaxed the minima and paths, which the learned potential PET-MAD-S 1.6 proposed, and the other functionals are single points at its structures. The barriers are unchecked, as we found no measured one for a metal's passage through a known opening. Against related measurements, mostly on supported sheets or bulk crystals, r²SCAN+rVV10 missed two of our marks. Taking a top under the free atom's energy plus 0.3 eV as passable, it gave 4 of 5 reported outcomes (3 of them inferred with DFT's help), but not the only one that was blocked, Au at bilayer silica. For K on graphene it gave a binding 46% (0.46 eV) stronger, and a height just over 7% lower, than those on graphite, against marks of 25% and 7%. It met our marks on 6 bond lengths in graphene's holes (1.2% off on average; 4 are EXAFS fits of N-doped carbon powders) and on adatoms' sites and magnetism (5 of 6 right, but not Co's site). The search can miss a lower path or minimum. A second one, with other random starts and twice the effort, moved 5 of 58 random cases' barriers by over 0.1 eV: one down by 0.4 eV (53%), and four up by 8 to 14%. Another learned potential led DFT to a barrier over 0.1 eV lower in 2 of 27 (by 4 to 5%), and to such a deeper minimum in 1 of 28 (by 7% of its binding). Cells about twice as large moved 10 barriers by 0.05 eV on average (1.5% of their mean, but 45% of the smallest), and their binding energies by up to 7%, though the cases that depend most on the k-mesh weren't among them. In 4 cases VASP, on the same structures, differed by up to 0.02 eV in the barrier (at most 8%) and up to 0.13 eV in the binding energy (29% of that one)."], "members": [{"member": "no defect", "r²SCAN+rVV10": 3.02, "HSE06+rVV10": 2.92, "rev-vdW-DF2": 2.71, "RPBE": 2.6}, {"member": "one S vacancy in the upper face", "r²SCAN+rVV10": 1.47, "HSE06+rVV10": 1.47, "rev-vdW-DF2": 1.23, "RPBE": 1.11}, {"member": "two S vacancies, one in each face and as close as they can be", "r²SCAN+rVV10": 1.31, "HSE06+rVV10": 1.21, "rev-vdW-DF2": 1.35, "RPBE": 1.2}], "agreement": {"margin": 0.1, "all methods": {"on_each_member's_sign": {"agree": 3, "disagree": 0}, "on_each_pair's_order": {"agree": 2, "disagree": 1}}, "HSE06+rVV10 against r²SCAN+rVV10": {"on_each_member's_sign": {"agree": 3, "disagree": 0}, "on_each_pair's_order": {"agree": 3, "disagree": 0}, "mean_difference": -0.0667, "mean_absolute_difference_as_percent_of_the_mean_size": 3.4, "mean_absolute_difference_in_changes_between_members_as_percent_of_their_mean_size": 5.8}, "rev-vdW-DF2 against r²SCAN+rVV10": {"on_each_member's_sign": {"agree": 3, "disagree": 0}, "on_each_pair's_order": {"agree": 2, "disagree": 1}, "mean_difference": -0.17, "mean_absolute_difference_as_percent_of_the_mean_size": 10.2, "mean_absolute_difference_in_changes_between_members_as_percent_of_their_mean_size": 20.5}, "RPBE against r²SCAN+rVV10": {"on_each_member's_sign": {"agree": 3, "disagree": 0}, "on_each_pair's_order": {"agree": 2, "disagree": 0, "too_close_to_tell": 1}, "mean_difference": -0.297, "mean_absolute_difference_as_percent_of_the_mean_size": 15.3, "mean_absolute_difference_in_changes_between_members_as_percent_of_their_mean_size": 18.1}}}, {"quantity": "the atom's binding energy in the deepest minimum that was found at the opening with the sheet's atoms in their places, from the free atom (positive where it binds), in eV", "methods_and_checks": ["Plane-wave PAW DFT in our DFT code, on a neutral, free-standing sheet. r²SCAN+rVV10 (in TaS₂ and NbS₂, rev-vdW-DF2) relaxed the minima and paths, which the learned potential PET-MAD-S 1.6 proposed, and the other functionals are single points at its structures. The barriers are unchecked, as we found no measured one for a metal's passage through a known opening. Against related measurements, mostly on supported sheets or bulk crystals, r²SCAN+rVV10 missed two of our marks. Taking a top under the free atom's energy plus 0.3 eV as passable, it gave 4 of 5 reported outcomes (3 of them inferred with DFT's help), but not the only one that was blocked, Au at bilayer silica. For K on graphene it gave a binding 46% (0.46 eV) stronger, and a height just over 7% lower, than those on graphite, against marks of 25% and 7%. It met our marks on 6 bond lengths in graphene's holes (1.2% off on average; 4 are EXAFS fits of N-doped carbon powders) and on adatoms' sites and magnetism (5 of 6 right, but not Co's site). The search can miss a lower path or minimum. A second one, with other random starts and twice the effort, moved 5 of 58 random cases' barriers by over 0.1 eV: one down by 0.4 eV (53%), and four up by 8 to 14%. Another learned potential led DFT to a barrier over 0.1 eV lower in 2 of 27 (by 4 to 5%), and to such a deeper minimum in 1 of 28 (by 7% of its binding). Cells about twice as large moved 10 barriers by 0.05 eV on average (1.5% of their mean, but 45% of the smallest), and their binding energies by up to 7%, though the cases that depend most on the k-mesh weren't among them. In 4 cases VASP, on the same structures, differed by up to 0.02 eV in the barrier (at most 8%) and up to 0.13 eV in the binding energy (29% of that one)."], "members": [{"member": "no defect", "r²SCAN+rVV10": 2.76, "HSE06+rVV10": 2.64, "rev-vdW-DF2": 2.82, "RPBE": 2.5}, {"member": "one S vacancy in the upper face", "r²SCAN+rVV10": 3.25, "HSE06+rVV10": 3.18, "rev-vdW-DF2": 3.21, "RPBE": 2.93}, {"member": "two S vacancies, one in each face and as close as they can be", "r²SCAN+rVV10": 2.83, "HSE06+rVV10": 2.74, "rev-vdW-DF2": 2.8, "RPBE": 2.5}], "agreement": {"margin": 0.1, "all methods": {"on_each_member's_sign": {"agree": 3, "disagree": 0}, "on_each_pair's_order": {"agree": 2, "disagree": 0, "too_close_to_tell": 1}}, "HSE06+rVV10 against r²SCAN+rVV10": {"on_each_member's_sign": {"agree": 3, "disagree": 0}, "on_each_pair's_order": {"agree": 2, "disagree": 0, "too_close_to_tell": 1}, "mean_difference": -0.0933, "mean_absolute_difference_as_percent_of_the_mean_size": 3.2, "mean_absolute_difference_in_changes_between_members_as_percent_of_their_mean_size": 10.2}, "rev-vdW-DF2 against r²SCAN+rVV10": {"on_each_member's_sign": {"agree": 3, "disagree": 0}, "on_each_pair's_order": {"agree": 2, "disagree": 0, "too_close_to_tell": 1}, "mean_difference": -0.00333, "mean_absolute_difference_as_percent_of_the_mean_size": 1.5, "mean_absolute_difference_in_changes_between_members_as_percent_of_their_mean_size": 20.4}, "RPBE against r²SCAN+rVV10": {"on_each_member's_sign": {"agree": 3, "disagree": 0}, "on_each_pair's_order": {"agree": 2, "disagree": 0, "too_close_to_tell": 1}, "mean_difference": -0.303, "mean_absolute_difference_as_percent_of_the_mean_size": 10.3, "mean_absolute_difference_in_changes_between_members_as_percent_of_their_mean_size": 14.3}}}]}